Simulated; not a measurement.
{"formula": "La2Ir3Ge5", "space_group": "Ibam", "property": "optical response and colour of a metal", "method": {"name": "r²SCAN", "program": "dft", "known_error": "In our tests on 21 metals, its reflectance near 633 nm missed the measured one by 4 percentage points in the median, but by 19 to 28 in copper, TiN and AuAl₂, and in an earlier test by 38 in VN."}, "notes": ["The spectrum is that of independent particles, without local fields or spin–orbit coupling. The free electrons' damping isn't calculated, but taken as 0.1 eV. The transitions between bands are smeared by 0.1 eV, and their lifetimes, which would smooth peaks and dips, are left out.", "A reflectance is a flat surface's at normal incidence, and the colour is that of its mirror reflection in daylight. They and ε are means over polarisations. The film is free-standing and has that mean ε, and the sunlight is AM1.5G. The sphere is far smaller than the wavelength, and a value for a range is a mean over photon energy.", "r²SCAN misplaces the f levels of La, so the transitions from or to them are unreliable.", "The lowest plasmon is taken as the first energy at which ε₁ rises through zero with an ε₂ under 2, or under 5 if that zero is sharp. The strongest peak of energy loss can lie far higher. Over 8 eV ε₁ often grazes zero, so the plasmon can be many eV wide, and another zero could have counted. Its energy hasn't been tested against measurement."], "structure": {"cell": {"a": 10.264, "b": 12.06, "c": 6.123}, "sites": [["La", "8j", 0.2306, 0.3685, 0], ["Ir", "4a", 0, 0, 0.25], ["Ir", "8j", 0.111, 0.6403, 0], ["Ge", "4b", 0.5, 0, 0.25], ["Ge", "8g", 0, 0.2278, 0.25], ["Ge", "8j", 0.1561, 0.1019, 0]], "relaxed_in": "r²SCAN", "starting_structure": "a calculated one from the Materials Project"}, "values": {"unscreened_plasma_energy_of_free_electrons_eV": 2.44, "least_unscreened_plasma_energy_over_polarisations_eV": 2.32, "polarisation_of_plasmon_and_onset": "along c", "lowest_plasmon_eV": 16.45, "interband_onset_eV": null, "reflectance_percent": {"450 nm": 44, "550 nm": 45, "633 nm": 44, "650 nm": 44}, "permittivity_at_633_nm": {"ε1": 6.4, "ε2": 15}, "interband_ε2": {"0.5 eV": 56, "0.75 eV": 29, "1 eV": 22, "1.25 eV": 27, "1.5 eV": 18, "2 eV": 15, "3 eV": 13, "5 eV": 11}, "colour_CIELAB": {"L*": 72, "a*": 0, "b*": 0, "C*": 0}, "sunlight_absorbed_by_an_opaque_piece_percent": 50, "daylight_through_a_10_nm_film_percent": 29, "width_of_hyperbolic_range_eV": 0.0, "absorption_of_a_small_sphere_in_water_um2_per_um3": {"400 to 700 nm": 13, "700 to 1350 nm": 6.4}, "mean_interband_ε2_from_800_to_2500_nm": 28}, "ground_state": {"method": "r²SCAN", "program": "dft", "energy_above_hull_meV_per_atom": 0, "magnetic_order": "none"}, "notes_on_the_results": {"notes": ["The free electrons' plasma energy is 2.44 eV (2.4 along a, 2.3 along b and 2.6 along c). The plasmon is given for light polarised along c, where the crystal conducts best. That polarisation's ε₁ first rises through zero at 0.89 eV, but with an ε₂ of 21 that is too damped to count as a plasmon. The lowest zero that is sharp, or has little loss, is the plasmon at 16.45 eV.", "For light polarised along c, the ε₂ of the transitions between bands is already over 1 at 0.3 eV, the lowest energy that is looked at, so no onset is given. A clear window, in which it stays under 1 just above the plasmon, is looked for only where the plasmon lies under 5 eV.", "At 633 nm, depending on the polarisation, it reflects 42% along a, 44% along b and 46% along c, a contrast of 3 points by the unrounded values.", "The absorption of a small sphere of it in water has no strong, clear peak between 0.5 and 5 eV, but rises to 42 μm² per μm³ by 5 eV. The sphere's plasmon needs ε₁ near −3.5 and a small ε₂.", "From 5.36 eV to 6.14 eV, ε₁ is negative for one polarisation and positive for another, and that is the widest of several such stretches. But to count as hyperbolic it has to be larger in size than ε₂ in both, and no such range is 0.05 eV wide. Within that stretch it comes nearest at 5.92 eV, where ε is 0.66 + 12i along a, −0.99 + 10i along b and 1.3 + 11i along c."]}, "run_times": {"this_property": ["r²SCAN single point with independent-particle optics (20 atoms, 192 k-points, 188 empty bands): 78 min on 16 vCPUs (AMD EPYC)."]}}